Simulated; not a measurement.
{"formula": "RbRhNpS3", "space_group": "P2_1/m", "property": "orbital make-up of the electronic states", "method": {"name": "r²SCAN+rVV10, with Löwdin's projections of the states", "program": "our DFT code", "known_error": "In our tests on 61 crystals, our DFT code and VASP agreed within 0.05 eV on a centre and 1 point on a share nine times in ten, but another choice of orbitals often changes a share by 10 to 60% of itself, and typically moves a centre by 0.1 eV, or by 0.3 for an early metal's d and 0.7 for a metal's p."}, "notes": ["Our DFT code projects the states on free atoms' orbitals, made orthogonal by Löwdin's method, and our own script averages over energy, so counts and shares are approximate.", "A shell's centre is the mean energy of the middle 80% of its filled states, over all its element's atoms, and its marks are the means around their 10% and 90% points. Its count includes its share of the bonds, so a formally empty shell has one too.", "Energies are from the Fermi level, and states are counted down to −12 eV, or −17 for Rb 4p, Np 6d and S 3p. A shell may have gaps between its marks, so its centre is a mean and needn't be a level. Weight in a distant band can pull a mark far out, and the centre too.", "In reality the 5f states of Np are much changed by spin–orbit coupling and by correlation, which are left out, so their figures are only a rough guide.", "Densities of states are of both spins, and are converged to about 5%, except beside narrow peaks and in dips. Those at the Fermi level are averaged over about 0.1 eV, so beside a steep edge they take in its tail.", "The empty d shell of Rb isn't projected on, though those of Ca, Sr and Ba are. So the other atoms' figures take in part of that weight, and can read up to about a fifth higher than they would beside one of those three.", "The rest of the states lies in shells that aren't named, such as most elements' outer s, or in no orbital, as between the atoms. Most metals' empty p shells aren't projected on, so their neighbours' counts and shares take in part of that weight.", "The d shell of Np is wide enough to take in part of the neighbours' states, so its weight in the filled states and at the Fermi level can be too high.", "These states are calculated without spin–orbit coupling, which would split Rb 4p.", "The remaining notes are on the crystal's structure and ground state.", "A partly filled 5f shell has several states in r²SCAN, and a calculation can end in one that is up to 0.1 eV per atom above the lowest, with another gap and another ranking of the magnetic orders.", "The ground state's moments on neptunium are the spins alone, without the orbital moments that spin–orbit coupling brings. The real moments on neptunium, and their order, may be quite different, or they may vanish.", "r²SCAN puts the filled 5f levels of neptunium too high and the empty ones too low, which can close a gap.", "r²SCAN+rVV10 can give a metal moments that are too large, or that the real one lacks, and can choose the wrong order."], "values": {"filled_shells": {"Rb 4p": {"electrons_per_atom": 6.0, "centre_eV": -11.34, "lower_mark_eV": -11.6, "upper_mark_eV": -11.2}, "Rh 4d": {"electrons_per_atom": 8.1, "centre_eV": -2.74, "lower_mark_eV": -5.5, "upper_mark_eV": -0.6}, "Np 6d": {"electrons_per_atom": 2.3, "centre_eV": null, "lower_mark_eV": null, "upper_mark_eV": -1.4}, "Np 5f": {"electrons_per_atom": 4.0, "centre_eV": -0.91, "lower_mark_eV": -2.5, "upper_mark_eV": -0.3}, "S 3p": {"electrons_per_atom": 4.5, "centre_eV": -3.5, "lower_mark_eV": -5.5, "upper_mark_eV": -1.5}}, "states_at_the_fermi_level_per_eV_per_atom": 0.43, "mean_states_per_eV_per_atom_in_ranges_from_the_fermi_level": {"−1.5 to 0 eV": 0.85, "−0.3 to 0 eV": 0.5, "0 to 0.3 eV": 0.25, "0 to 1.5 eV": 0.56}, "shares_at_the_fermi_level_percent": {"Rh 4d": 43, "S 3p": 25, "Np 5f": 23, "Np 6d": 4, "the rest": 5}, "states_at_the_fermi_level_per_eV_per_atom_of_its_element": {"Rh 4d": 1.11, "Np 6d": 0.11, "Np 5f": 0.6, "S 3p": 0.21}}, "structure": {"cell": {"a": 8.873, "b": 4.013, "c": 9.242, "beta": 107.8}, "sites": [["Rb", "2e", 0.2, 0.25, 0.2413], ["Rh", "2e", 0.0814, 0.25, 0.5901], ["Np", "2e", 0.6783, 0.25, 0.155], ["S", "2e", 0.125, 0.25, 0.8609], ["S", "2e", 0.5395, 0.25, 0.8457], ["S", "2e", 0.8091, 0.25, 0.4586]], "relaxed_in": "r²SCAN+rVV10", "starting_structure": "a calculated one from the Alexandria database"}, "ground_state": {"method": "r²SCAN+rVV10", "program": "our DFT code", "energy_above_hull_meV_per_atom": 93, "magnetic_order": "antiferromagnetic"}, "notes_on_the_results": {"notes": ["Part of Np 6d lies far down, among the s bands, which pull its lower mark down to −13.0 eV, and can pull its centre too, which comes out at −4.74 eV, so neither is given as a value.", "Within 1.5 eV of the Fermi level the density of states, per eV and atom and averaged over about 0.1 eV, is highest (1.27) at −0.80 eV. It stays above half of that from −0.97 to −0.28 eV. Within 1.5 eV of the Fermi level it is lowest (0.16) at +0.25 eV."]}, "run_times": {"this_property": ["Our DFT code, r²SCAN+rVV10 single point with density of states (24 atoms, 108 k-points, 512-point k-mesh for the density of states, spin-polarised): 14 min on 16 vCPUs (Intel Xeon)."]}}